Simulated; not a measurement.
{"formula": "Rb10O3Br4", "space_group": "I4/mmm", "property": "Bader charges", "method": {"name": "r²SCAN+rVV10, with Bader's analysis of the density", "program": "our DFT code", "known_error": "In our tests on over 100 crystals, our DFT code's and VASP's mean charges of an element differed by 0.01 e in the median, and by about 0.3 e at most, in perchlorates, where our DFT code's match a calculation with all the electrons."}, "notes": ["A Bader charge is not an oxidation state: in a salt it's usually smaller, and in an alloy it also counts how the atoms share the space.", "Our own script averages the atoms' charges, and gives any maximum of the density on a bond between two like atoms of a non-metal or metalloid to those atoms."], "caution": "The crystal's structure or ground state is in some doubt; see the notes after the results.", "structure": {"cell": {"a": 5.411, "c": 38.61}, "sites": [["Rb", "4c", 0, 0.5, 0], ["Rb", "4e", 0, 0, 0.0703], ["Rb", "4e", 0, 0, 0.2094], ["Rb", "8g", 0, 0.5, 0.1384], ["O", "2a", 0, 0, 0], ["O", "4e", 0, 0, 0.1416], ["Br", "4e", 0, 0, 0.2999], ["Br", "4e", 0, 0, 0.4315]], "relaxed_in": "r²SCAN+rVV10", "starting_structure": "a calculated one from the Alexandria database"}, "values": {"mean_charges_e": {"Rb": 0.8, "O": -1.52, "Br": -0.85}, "mean_basin_volumes_Å3": {"Rb": 29.2, "O": 20.0, "Br": 49.8}}, "ground_state": {"method": "r²SCAN+rVV10", "program": "our DFT code", "energy_above_hull_meV_per_atom": 19, "magnetic_order": "none"}, "notes_on_the_results": {"notes": ["The basins leave out 2% of the cell, where the density is under 0.001 electrons per bohr³.", "The remaining notes are on the crystal's structure and ground state.", "At its size, the gap in r²SCAN+rVV10 is typically 20 to 40% too narrow, by our tests, and can be under half the real one."]}, "run_times": {"this_property": ["Our DFT code, r²SCAN+rVV10 single point with Bader charges (17 atoms, 81 k-points): 52 s on 4 vCPUs (Intel Xeon)."]}}